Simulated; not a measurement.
{"formula": "FrRb2PtO2", "space_group": "Pnnm", "property": "band gap", "method": {"name": "HSE06, without phonons or spin–orbit coupling", "program": "dft", "known_error": "In our one test on a magnet of a 4d or 5d metal HSE06's gap was about 2 eV wider than the measured one, and in 44 magnetic insulators of 3d metals it missed by 0.7 eV on average."}, "notes": ["Whether the gap is direct is judged in the zone of the magnetic cell, which is twice as large as the crystal's primitive cell and folds its bands.", "Spin–orbit coupling, which is left out, may change this gap.", "The remaining notes are on the crystal's structure and ground state.", "Nearly all the compounds of Fr from which the hull is built are copies of like elements' compounds, so a missing competing phase is likelier than usual.", "The magnetic orders were compared without spin–orbit coupling, which is strong on Pt, and can change which is lowest.", "r²SCAN+rVV10 can choose the wrong magnetic order, or give one to a crystal that really has none."], "caution": "Some of these results are doubtful; see the notes after them.", "structure": {"cell": {"a": 6.145, "b": 10.851, "c": 4.766}, "sites": [["Fr", "2a", 0, 0, 0], ["Rb", "4g", 0.4286, 0.2258, 0], ["Pt", "2c", 0, 0.5, 0], ["O", "4g", 0.2243, 0.6253, 0]], "relaxed_in": "r²SCAN+rVV10", "starting_structure": "a guess, made by putting other elements into another crystal's structure, with its cell estimated from like compounds, by learned potentials and a fit to DFT's volumes"}, "values": {"band_gap_eV": 1.64, "gap_type": "indirect", "least_direct_gap_eV": 1.71, "band_gap_with_spin_orbit_eV": null, "sizes_of_the_largest_moments_within_atomic_spheres_μB": {"Pt": 0.43, "O": 0.21}}, "ground_state": {"method": "r²SCAN+rVV10", "program": "dft", "energy_above_hull_meV_per_atom": 2, "band_gap_eV": 0.31, "band_gap_with_spin_orbit_eV": 0.22, "magnetic_order": "antiferromagnetic", "kind_of_order_is_decided_in_this_method": false}, "notes_on_the_results": {"notes": ["HSE06 can hold up moments and open a false gap in a compound of a 4d or 5d metal that is really a metal, as many ruthenates and molybdates are.", "HSE06 with spin–orbit coupling isn't set up here for magnets. The change that the coupling makes in r²SCAN+rVV10 would leave a gap of 1.55 eV, but what it does to this partly filled shell there needn't hold in HSE06.", "The remaining notes are on the crystal's structure and ground state.", "The magnetic order is undecided, since the lowest states are too close to rank with confidence.", "The gap depends on the order: in r²SCAN+rVV10 and on the same k-points, another state, with a net moment of 1.0 μB per formula unit, has a gap that is 0.08 eV narrower.", "The ground state's band edges weren't searched for again with spin–orbit coupling, so its gap with that may be too wide."]}, "run_times": {"this_property": ["HSE06 single point with band energies (24 atoms, 8 k-points, bands at 1 k-point, spin-polarised): 46 s on 32 vCPUs (Intel Xeon)."]}}